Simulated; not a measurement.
{"formula": "AgBi2RuO8", "space_group": "Cmmm", "property": "plasma frequency and Fermi velocity", "method": {"name": "r²SCAN", "program": "The DFT code and BoltzTraP2 26.3.1", "known_error": "In our tests on 28 metals, its plasma frequencies missed the measured ones by 13% in the median and were mostly too high, most of all in the magnets Fe and FeSn, at 1.7 and 2.6 times the measured."}, "notes": ["BoltzTraP2 interpolated the bands from 500 irreducible k-points. The sums over the Fermi surface are at 300 K, without spin–orbit coupling. The plasma frequency is Drude's, unscreened. All electrons are taken to have one mean free path λ, which isn't calculated. Correlations that make electrons heavier are left out.", "These are the figures of the magnetic order that is given, and can change much with that order.", "The remaining notes are on the crystal's structure and ground state.", "Without a U, r²SCAN can turn an insulating oxide or halide with moments into a metal.", "The magnetic orders were compared without spin–orbit coupling, which is strong on Ru, and can change which is lowest.", "r²SCAN can give a metal moments that are too large, or that the real one lacks, and can choose the wrong order."], "structure": {"cell": {"a": 6.719, "b": 6.762, "c": 6.888}, "sites": [["Ag", "2a", 0, 0, 0], ["Bi", "4l", 0, 0.5, 0.2529], ["Ru", "2d", 0, 0, 0.5], ["O", "4g", 0.3041, 0, 0], ["O", "4h", 0.2912, 0, 0.5], ["O", "8n", 0, 0.1844, 0.2838]], "relaxed_in": "r²SCAN", "starting_structure": "a calculated one from the Alexandria database"}, "values": {"plasma_frequency_eV": 2.3, "rms_fermi_velocity_1e5_m_per_s": 4.23, "resistivity_times_mean_free_path_1e-16_ohm_m2": 42.0, "lowest_plasma_frequency_eV": 2.04, "highest_plasma_frequency_eV": 2.42, "resistivity_times_mean_free_path_along_best_axis_1e-16_ohm_m2": 37.4, "resistivity_times_mean_free_path_along_worst_axis_1e-16_ohm_m2": 46.8}, "ground_state": {"method": "r²SCAN", "program": "dft", "energy_above_hull_meV_per_atom": 80, "magnetic_order": "antiferromagnetic"}, "notes_on_the_results": {"notes": ["The plasma frequency is 2.42 eV along b, 2.41 along a and 2.04 along c, with a root mean square of 2.30. On their own k-mesh, these sums have 0.15 states per eV and atom at the Fermi level.", "The resistivity times λ is 37.4 × 10⁻¹⁶ Ω m² along b, 42.8 along a and 46.8 along c, with a harmonic mean of 42.0.", "The remaining notes are on the crystal's structure and ground state.", "The crystal's relaxation began in space group P2/m with 12 atoms in the primitive cell, and ended within 0.03 Å of the higher symmetry of space group Cmmm."]}, "run_times": {"this_property": ["r²SCAN single point with band energies, 6 runs (24 atoms, 288 k-points, spin-polarised): from 49 s (bands at 78 k-points) to 2.1 min (bands at 320 k-points) on 16 vCPUs (AMD EPYC), summing to 8.5 min.", "BoltzTraP2, band interpolation and Boltzmann transport, 3 runs (24 atoms, 10 bands): from 2 s (200 irreducible k-points) to 4 s (500 irreducible k-points) on 4 vCPUs (AMD EPYC), summing to 9 s.", "Together these used 2.3 vCPU-hours."]}}